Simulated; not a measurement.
{"formula": "Rh2MnGe", "space_group": "P4/mmm", "property": "Bader charges", "method": {"name": "r²SCAN, with Bader's analysis of the density", "program": "our DFT code", "known_error": "In our tests on over 100 crystals, our DFT code's and VASP's mean charges of an element differed by 0.01 e in the median, and by about 0.3 e at most, in perchlorates, where our DFT code's match a calculation with all the electrons."}, "notes": ["A Bader charge is not an oxidation state: in a salt it's usually smaller, and in an alloy it also counts how the atoms share the space.", "Our own script averages the atoms' charges, and gives any maximum of the density on a bond between two like atoms of a non-metal or metalloid to those atoms.", "Electrons between the atoms, as in an electride, count as an atom's unless the density has a maximum there.", "The remaining notes are on the crystal's structure and ground state.", "r²SCAN can give a metal moments that are too large, or that the real one lacks, and can choose the wrong order."], "structure": {"cell": {"a": 4.159, "c": 3.21}, "sites": [["Rh", "2e", 0, 0.5, 0.5], ["Mn", "1a", 0, 0, 0], ["Ge", "1c", 0.5, 0.5, 0]], "relaxed_in": "r²SCAN", "starting_structure": "a calculated one from the Open Quantum Materials Database"}, "values": {"mean_charges_e": {"Rh": -0.6, "Mn": 0.9, "Ge": 0.3}, "mean_basin_volumes_Å3": {"Rh": 16.2, "Mn": 9.9, "Ge": 13.1}}, "ground_state": {"method": "r²SCAN", "program": "our DFT code", "energy_above_hull_meV_per_atom": 62, "magnetic_order": "ferromagnetic"}, "notes_on_the_results": {"notes": ["The remaining notes are on the crystal's structure and ground state.", "The crystal lies 62 meV per atom above another structure of this formula, one from the Materials Project in space group Fm-3m."]}, "run_times": {"this_property": ["Our DFT code, r²SCAN single point with Bader charges (4 atoms, 3,584 k-points, spin-polarised): 77 s on 4 vCPUs (Intel Xeon)."]}}